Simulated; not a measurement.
{"formula": "Ag2CrO4", "space_group": "Pnma", "property": "relaxed structure and ground state", "method": {"name": "r²SCAN+rVV10", "program": "dft", "in_general": "The crystal is relaxed with density functional theory in a plane-wave PAW code, using r²SCAN+rVV10, with spin. That is r²SCAN, a meta-GGA functional, with the nonlocal rVV10 term for dispersion forces. DFT starts from a learned potential's guess (PET-MAD or PET-OMat) where that lies near the starting structure, and from the starting structure too where the guess goes far. A few collinear magnetic orders are tried wherever a moment survives, and the relaxation keeps the starting symmetry unless such an order lowers it. All this is at 0 K, for perfectly ordered crystals, without zero-point energy, spin–orbit coupling or a Hubbard U."}, "structure": {"cell": {"a": 9.953, "b": 6.915, "c": 5.442}, "sites": [["Ag", "4a", 0, 0, 0], ["Ag", "4c", 0.1339, 0.25, 0.5035], ["Cr", "4c", 0.3172, 0.25, 0.0161], ["O", "4c", 0.1515, 0.25, 0.0705], ["O", "4c", 0.3513, 0.25, 0.7194], ["O", "8d", 0.1159, 0.556, 0.6451]], "relaxed_in": "r²SCAN+rVV10", "starting_structure": "a measured one from the Crystallography Open Database", "before_relaxation": {"space_group": "Pnma", "cell": {"a": 10.063, "b": 7.029, "c": 5.54}, "sites": [["Ag", "4a", 0, 0, 0], ["Ag", "4c", 0.134, 0.25, 0.4967], ["Cr", "4c", 0.3161, 0.25, 0.0161], ["O", "4c", 0.1506, 0.25, 0.0677], ["O", "4c", 0.3502, 0.25, 0.7211], ["O", "8d", 0.1155, 0.5647, 0.6417]]}}, "values": {"volume_Å3_per_atom": 13.38, "density_g_per_cm3": 5.88, "formation_energy_eV_per_atom": -1.188, "cohesive_energy_eV_per_atom": 4.26, "band_gap_eV": 1.41, "least_direct_gap_eV": 1.53, "magnetic_order": "none"}, "measured": ["Measured at an unlisted temperature: a = 10.063 Å, b = 7.029 Å and c = 5.540 Å (Hackert and Jacobson, Journal of Solid State Chemistry, 1971; COD 1509782). The relaxed volume is 4.4% smaller. In the measured cell, the relaxed fractional coordinates put every atom within 0.07 Å of its measured place."], "notes_on_the_results": {"notes": ["Relaxed Ag₂CrO₄: space group Pnma, 28 atoms in the primitive cell, 13.38 Å³ per atom, 5.88 g/cm³", "Neighbours: Ag1 has 6 O (2 at 2.28, 2 at 2.33 and 2 at 2.57 Å) [AgO₆ octahedron, uneven bonds, angles 86 to 94°]. Ag2 has 6 O (4 at 2.26 to 2.46 and 2 at 2.94 Å) [1 more O at 3.09 Å]. Cr has 4 O (3 at 1.65 and 1 at 1.67 Å) [CrO₄ tetrahedron]. O1 has 1 Cr at 1.67 Å and 3 Ag (2 at 2.33 and 1 at 2.36 Å). O2 has 1 Cr at 1.65 Å and 3 Ag (1 at 2.46 and 2 at 2.57 Å). O3 has 1 Cr at 1.65 Å and 3 Ag (1 at 2.26, 1 at 2.28 and 1 at 2.94 Å). The shortest Ag–Cr distance is 3.15 Å and Ag–Ag 3.46 Å.", "DFT ends in this structure both from the starting structure and from a learned potential's guess.", "Formation energy: −1.188 eV per atom, from fcc Ag (space group Fm-3m), antiferromagnetic bcc Cr (space group Im-3m) and O₂ molecules.", "Magnetism: no moments survive from a start with parallel spins.", "Band gap (r²SCAN+rVV10): 1.41 eV, indirect, from Γ to the zone-boundary point k = (0, 0.5, 0.5). The least direct gap is 1.53 eV, at a point near k = (0, 0, 0.28). Here k is in the reciprocal axes of the conventional cell."]}, "run_times": {"this_calculation": ["The learned potential PET-OMat, first guess at the structure, which DFT may not use (28 atoms): 11 s on 4 vCPUs (AMD EPYC).", "r²SCAN+rVV10 single point, 3 runs (28 atoms): from 8 s to 22 s (both of those: 24 k-points, spin-polarised) on 16 vCPUs, summing to 40 s.", "r²SCAN+rVV10 relaxation, 2 runs (28 atoms): 7 s (18 k-points, 5 steps) and 10 s (24 k-points, 7 steps) on 16 vCPUs (AMD EPYC).", "r²SCAN+rVV10 single point with band energies, 2 runs (28 atoms, 36 k-points): 6 s (bands at 15 k-points) and 10 s (bands at 55 k-points) on 16 vCPUs.", "Together these used 20 vCPU-minutes."]}}